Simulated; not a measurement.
{"formula": "NiPt2O2(AsO4)", "space_group": "C2/c", "property": "orbital make-up of the electronic states", "method": {"name": "r²SCAN+U (U = 2.4 eV on Ni), with Löwdin's projections of the states", "program": "our DFT code", "known_error": "In our tests on eleven compounds of Cr to Ni, VASP's U, which acts on other orbitals than our DFT code's, gave the d states 1 to 9 points more of the valence edge, in one made the lowest empty state another band's, and moved the d states' centre up by up to 0.4 eV and the anion's p down by up to 0.6 in the five where those were compared, while another choice of orbitals often changes a share by 10 to 60% of itself."}, "notes": ["Our DFT code projects the states on free atoms' orbitals, made orthogonal by Löwdin's method, and our own script averages over energy, so counts and shares are approximate.", "A shell's centre is the mean energy of the middle 80% of its filled states, over all its element's atoms, and its marks are the means around their 10% and 90% points. Its count includes its share of the bonds, so a formally empty shell has one too.", "What a shell has below the lowest energy that is counted, as in the 2s bands of N, O and F, is left out, so its count can be short.", "Energies are from the Fermi level, and states are counted down to −12 eV, or −17 for As 4s. A shell may have gaps between its marks, so its centre is a mean and needn't be a level. Weight in a distant band can pull a mark far out, and the centre too.", "The U lowers the filled states of the shell that it acts on and raises the empty ones, so these figures depend on its size.", "Densities of states are of both spins, and are converged to about 5%, except beside narrow peaks and in dips. Those at the Fermi level are averaged over about 0.1 eV, so beside a steep edge they take in its tail.", "The rest of the states lies in shells that aren't named, such as most elements' outer s, or in no orbital, as between the atoms. Most metals' empty p shells aren't projected on, so their neighbours' counts and shares take in part of that weight.", "These states are calculated without spin–orbit coupling, which would split Pt 5d.", "The remaining notes are on the crystal's structure and ground state.", "r²SCAN+U can choose the wrong magnetic order, or give one to a crystal that really has none."], "caution": "The crystal's structure or ground state is in some doubt; see the notes after the results.", "values": {"filled_shells": {"Ni 3d": {"electrons_per_atom": 8.2, "centre_eV": -3.7, "lower_mark_eV": -6.4, "upper_mark_eV": -2.0}, "Pt 5d": {"electrons_per_atom": 7.8, "centre_eV": -3.82, "lower_mark_eV": -7.3, "upper_mark_eV": -0.9}, "As 4s": {"electrons_per_atom": 1.3, "centre_eV": -8.25, "lower_mark_eV": -11.0, "upper_mark_eV": -1.1}, "As 4p": {"electrons_per_atom": 1.6, "centre_eV": -4.96, "lower_mark_eV": -7.7, "upper_mark_eV": -1.1}, "O 2p": {"electrons_per_atom": 4.9, "centre_eV": -4.5, "lower_mark_eV": -7.7, "upper_mark_eV": -1.2}}, "states_at_the_fermi_level_per_eV_per_atom": 0.11, "mean_states_per_eV_per_atom_in_ranges_from_the_fermi_level": {"−1.5 to 0 eV": 0.54, "−0.3 to 0 eV": 0.21, "0 to 0.3 eV": 0.32, "0 to 1.5 eV": 0.1}, "shares_at_the_fermi_level_percent": {"O 2p": 53, "Pt 5d": 32, "As 4s": 6, "As 4p": 4, "Ni 3d": 2, "the rest": 4}, "states_at_the_fermi_level_per_eV_per_atom_of_its_element": {"Ni 3d": 0.023, "Pt 5d": 0.18, "As 4s": 0.065, "As 4p": 0.044, "O 2p": 0.099}}, "structure": {"cell": {"a": 12.531, "b": 7.047, "c": 5.393, "beta": 106.29}, "sites": [["Ni", "4e", 0, 0.1059, 0.25], ["Pt", "8f", 0.2468, 0.3236, 0.2186], ["As", "4e", 0, 0.688, 0.25], ["O", "8f", 0.0845, 0.129, 0.6514], ["O", "8f", 0.0865, 0.2867, 0.1082], ["O", "8f", 0.2227, 0.4185, 0.5769]], "relaxed_in": "r²SCAN+U (U = 2.4 eV on Ni)", "starting_structure": "a calculated one from the Alexandria database"}, "ground_state": {"method": "r²SCAN+U", "program": "our DFT code", "energy_above_hull_meV_per_atom": 143, "magnetic_order": "antiferromagnetic"}, "notes_on_the_results": {"notes": ["Within 1.5 eV of the Fermi level the density of states, per eV and atom and averaged over about 0.1 eV, is highest (0.81) at −0.75 eV. Unaveraged, it is under 0.002, as in a gap or a very light band, from about +0.38 to +0.88 eV.", "The remaining notes are on the crystal's structure and ground state.", "The electrons with a U may settle in several states, and this is the lowest that a search found in this cell.", "The crystal comes out as a metal with its U, which suits insulators: a U favours moments, and an order of charges or orbitals that would open a gap can be missed."]}, "run_times": {"this_property": ["Our DFT code, r²SCAN+U single point with density of states (20 atoms, 252 k-points, 1,573-point k-mesh for the density of states, spin-polarised): 6.3 min on 16 vCPUs (AMD EPYC)."]}}